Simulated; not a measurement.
{"material": "Im-3m Cr(110) on Fd-3m YRh₂(110)", "family": "joints between two conductors", "design": {"substrate": "YRh2", "film": "Cr", "fit": 1}, "method": "One abrupt interface between two stoichiometric slabs in vacuum, at 0 K, with the film strained to the substrate. Indices are on the axes of each space group's standard setting. Each crystal was relaxed beforehand in r²SCAN+rVV10 in VASP. The learned potential PET-MAD ranked its faces and endings, and with D3 chose the arrangement, and but for magnetic metals and some other magnets set the film's thinning and inner displacements and each slab's far face, which DFT holds as they are. r²SCAN+rVV10 in our DFT code (PAW, 480 eV, dipole correction) relaxed up to 6 Å on each side of the interface, and the same atoms of each slab alone, for up to three pairs of endings. The values are those of the pair with the highest work of separation less the cost of its two cuts, which is the potential's less what the bare slabs gain in DFT.", "check_against_measurements": {"summary": "The works were compared with published values for 30 pairs. The 6 pairs of solid elements, whose values rest on estimated surface energies, were 0.27 J/m² off (root mean square), but the 24 of a metal on a carbide, nitride or boride, mostly measured as liquid drops and then raised by 28% (the median by which the solid metals' calculated surface energies exceed their liquids' measured surface tensions), were 1.3 J/m² too high on average, and their differences hardly beat predicting none (1.15 against 1.26 J/m²). The work functions of 41 faces, nearly all of elements, were 0.31 eV off, and 0.11 eV too low on average. Works between other compounds, and the distance, are unchecked. About a fifth of the library was added after this comparison: most of its magnets, ordered alloys and semimetals, every crystal of over 24 atoms, and those with Pr, Nd or a noble gas.", "properties": {"work of separation": {"bar": "missed, with an error in a change of 1.18 J/m², against a bar of 0.45 and 1.44 for predicting no change", "least_change_taken_as_resolved": "1.45 J/m²"}, "contact potential": {"bar": "missed, with an error in a change of 0.41 eV, against a bar of 0.30 and 0.82 for predicting no change", "least_change_taken_as_resolved": "0.45 eV"}}}, "warnings": ["r²SCAN makes chromium's moments several times too large, and its real order is a spin-density wave, so these values needn't be real chromium's.", "Chromium's calculated lattice constant is 2.3% over the measured one, so the strains aren't real chromium's.", "Nothing tests whether the two crystals would react, or whether this interface could be grown. Other faces, endings or oxygen contents can give very different values."], "substrate": {"formula": "YRh2", "space_group": "Fd-3m", "lattice_lengths_A": [7.482, 7.482, 7.482], "face": "(110)", "cells_in_the_ending": 1, "outer_planes_before_relaxing": "Rh₂, Y₂Rh₂ at 1.3 Å, Rh₂ at 2.6 Å", "bare_work_function_eV": 4.17}, "film": {"formula": "Cr", "space_group": "Im-3m", "lattice_lengths_A": [2.951, 2.951, 2.951], "face": "(110)", "cells_in_the_ending": 1, "outer_planes_before_relaxing": "Cr₂, Cr₂ at 2.1 Å", "note": "The lattice lengths are the unstrained crystal's, and the bare levels the strained film's.", "bare_work_function_eV": 4.5}, "fit": "3 cells of Cr(110) on 1 of YRh₂(110), with [1-11] along [1-10], in 39.6 Å² and 66 atoms; the film is strained by +3.5% and +3.5% in the plane and −3.9% along its normal", "values": {"work_of_separation_J_per_m2": 3.87, "shortest_distance_across_A": 2.32, "contact_potential_eV": 0.33}, "standard_errors": {}, "definitions": {"work_of_separation_J_per_m2": "The energy to part the interface into two relaxed slabs, with the film still strained.", "shortest_distance_across_A": "The shortest distance between an atom of the substrate and one of the film.", "contact_potential_eV": "The film's work function less the substrate's, on the bare faces that join."}, "search": ["the learned potential PET-MAD, with D3's dispersion, relaxed 30 placings of 3 pairs of endings, and has a work of separation of 5.08 J/m² for this one", "YRh₂ ends, before relaxing and in one cell of its face, in Rh₂, Y₂Rh₂ at 1.3 Å, Rh₂ at 2.6 Å", "Cr ends, before relaxing and in one cell of its face, in Cr₂, Cr₂ at 2.1 Å", "the potential has no spin, and was given V in place of Cr", "in the search, magnetic Cr kept its bulk's structure throughout"], "other_endings": ["in the same DFT with YRh₂ ending in Rh, Y₂Rh₂ at 1.3 Å, Rh₂ at 2.6 Å, which ranks 0.29 J/m² behind: contact potential +0.50 eV and work of separation 3.55 J/m² (its joined cell's furthest atom, of Rh, moved 0.64 Å)", "in the same DFT with YRh₂ ending in Y₂Rh₂, Rh₂ at 1.3 Å, Y₂Rh₂ at 2.6 Å, which ranks 0.51 J/m² behind: contact potential +0.91 eV and work of separation 3.36 J/m² (its joined cell's furthest atom, of Cr, moved 0.35 Å)"], "bonding": "shortest distance across 2.32 Å (Cr–Rh, the film's atom first); contacts within 1.17 times their covalent radii and 0.7 Å of both atoms' shortest: Cr–Rh 35.4 per nm² at 2.32–3.13 Å, Cr–Y 10.1 per nm² at 3.19–3.30 Å", "magnetism": ["bulk Cr is antiferromagnetic, with 2.7 µB on Cr, which came lowest from 3 collinear starts in VASP's r²SCAN before it was relaxed, by 293 meV for each magnetic atom; longer and non-collinear orders weren't tried, and the real crystal's may differ", "in our DFT code's spheres, which differ from VASP's, its magnetic atoms nearest the interface have 2.5 to 3.0 µB on Cr, against 3.2 µB on Cr at the bare face; inside the slab they have 2.6 µB on Cr", "Cr's cells are counted as magnetic ones, and its slab's moments needn't cancel", "with spins started as in the bulk, the joined cell has 0.1 µB, and its parts 0.0"], "moments_of_the_structures_atoms_bohr_magnetons": [0.01, 0.01, 0.0, 0.0, 0.01, 0.01, 0.0, 0.0, 0.0, 0.0, -0.01, -0.01, 0.0, 0.0, 0.0, -0.0, -0.05, -0.05, -0.0, -0.0, -0.02, -0.02, -0.04, -0.04, -0.01, -0.01, -0.09, -0.1, 0.05, 0.05, 3.13, -3.13, 2.61, -2.62, 2.61, -2.62, 2.67, -2.69, 2.62, -2.71, 2.95, -2.76, 3.13, -3.13, 2.61, -2.61, 2.61, -2.62, 2.67, -2.65, 2.62, -2.72, 2.95, -2.54, 3.13, -3.13, 2.61, -2.61, 2.61, -2.62, 2.67, -2.65, 2.39, -2.71, 2.95, -2.54], "structure": {"cell_A": [[5.29, 0.0, 0.0], [0.0, 7.482, 0.0], [0.0, 0.0, 38.4]], "symbols": "Y Y Rh Rh Rh Rh Y Y Rh Rh Rh Rh Y Y Rh Rh Rh Rh Y Y Rh Rh Rh Rh Y Y Rh Rh Rh Rh Cr Cr Cr Cr Cr Cr Cr Cr Cr Cr Cr Cr Cr Cr Cr Cr Cr Cr Cr Cr Cr Cr Cr Cr Cr Cr Cr Cr Cr Cr Cr Cr Cr Cr Cr Cr", "substrate_atoms": 30, "positions_from_the_learned_potential_A": [[0.01, 2.0, 7.53], [2.65, 7.34, 7.53], [3.97, 4.67, 7.61], [1.33, 4.68, 7.61], [2.65, 2.75, 8.65], [0.0, 6.6, 8.65], [2.65, 5.59, 10.13], [0.0, 3.76, 10.13], [1.33, 0.93, 10.02], [3.97, 0.94, 10.02], [0.0, 6.55, 11.32], [2.65, 2.8, 11.32], [0.0, 1.87, 12.69], [2.65, 0.0, 12.69], [3.97, 4.68, 12.69], [1.32, 4.68, 12.69], [2.65, 2.81, 14.01], [0.0, 6.55, 14.01], [2.64, 5.59, 15.26], [0.0, 3.77, 15.26], [1.33, 0.93, 15.42], [3.97, 0.94, 15.38], [0.03, 6.32, 16.62], [2.61, 3.03, 16.62], [5.14, 2.11, 17.89], [2.79, 7.23, 17.9], [3.97, 4.67, 18.72], [1.32, 4.68, 18.48], [2.38, 2.23, 19.04], [0.25, 7.12, 19.04], [0.44, 7.17, 30.87], [4.84, 2.18, 30.87], [3.96, 0.93, 28.86], [1.32, 0.93, 28.86], [0.44, 7.17, 26.85], [4.84, 2.18, 26.85], [3.96, 0.93, 24.85], [1.32, 0.93, 24.85], [0.44, 7.17, 22.84], [4.84, 2.18, 22.84], [3.96, 0.93, 20.84], [1.32, 0.93, 20.84], [2.2, 2.18, 30.87], [1.32, 4.67, 30.87], [0.44, 3.43, 28.86], [3.08, 3.43, 28.86], [2.2, 2.18, 26.85], [1.32, 4.67, 26.85], [0.44, 3.43, 24.85], [3.08, 3.43, 24.85], [2.2, 2.18, 22.84], [1.32, 4.67, 22.84], [0.44, 3.43, 20.84], [3.08, 3.43, 20.84], [3.96, 4.67, 30.87], [3.08, 7.17, 30.87], [2.2, 5.92, 28.86], [4.84, 5.92, 28.86], [3.96, 4.67, 26.85], [3.08, 7.17, 26.85], [2.2, 5.92, 24.85], [4.84, 5.92, 24.85], [3.96, 4.67, 22.84], [3.08, 7.17, 22.84], [2.2, 5.92, 20.84], [4.84, 5.92, 20.84]], "relaxed_positions_A": [[0.01, 2.0, 7.53], [2.65, 7.34, 7.53], [3.97, 4.67, 7.61], [1.33, 4.68, 7.61], [2.65, 2.75, 8.65], [0.0, 6.6, 8.65], [2.65, 5.59, 10.13], [0.0, 3.76, 10.13], [1.33, 0.93, 10.02], [3.97, 0.94, 10.02], [0.0, 6.55, 11.32], [2.65, 2.8, 11.32], [0.0, 1.87, 12.69], [2.65, 0.0, 12.69], [3.97, 4.68, 12.69], [1.32, 4.68, 12.69], [2.65, 2.81, 14.01], [0.0, 6.55, 14.01], [2.64, 5.59, 15.33], [0.01, 3.76, 15.33], [1.32, 0.94, 15.39], [3.97, 0.94, 15.37], [-0.03, 6.42, 16.6], [2.68, 2.94, 16.59], [5.2, 2.04, 17.99], [2.73, 7.31, 17.99], [3.97, 4.67, 18.53], [1.32, 4.68, 18.12], [2.42, 2.42, 19.07], [0.23, 6.93, 19.07], [0.44, 7.17, 31.04], [4.85, 2.18, 31.04], [3.96, 0.93, 29.03], [1.32, 0.93, 29.03], [0.44, 7.17, 27.03], [4.85, 2.18, 27.03], [3.96, 0.94, 24.96], [1.32, 0.94, 24.97], [0.43, 7.16, 22.9], [4.86, 2.18, 22.9], [3.96, 0.93, 20.84], [1.32, 0.94, 20.84], [2.2, 2.18, 31.04], [1.32, 4.68, 31.04], [0.44, 3.43, 29.03], [3.08, 3.43, 29.03], [2.2, 2.18, 27.03], [1.32, 4.68, 27.03], [0.44, 3.43, 24.97], [3.08, 3.43, 24.98], [2.2, 2.19, 22.9], [1.32, 4.68, 22.91], [0.48, 3.47, 20.77], [3.19, 3.51, 20.97], [3.96, 4.68, 31.04], [3.08, 7.17, 31.04], [2.2, 5.92, 29.03], [4.85, 5.92, 29.03], [3.96, 4.68, 27.03], [3.08, 7.17, 27.03], [2.2, 5.92, 24.97], [4.85, 5.93, 24.98], [3.96, 4.68, 22.95], [3.06, 7.17, 22.9], [2.16, 5.88, 20.78], [4.74, 5.84, 20.97]], "largest_force_eV_per_A": 0.077}, "run_times": ["structure search with the learned potential PET-MAD and D3 (66 atoms): 191 s on 16 vCPUs (AMD EPYC).", "r²SCAN+rVV10 relaxation of a slab in our DFT code, 7 runs (30 to 66 atoms): 32 to 867 s each on 16 vCPUs (AMD EPYC, Intel Xeon).", "r²SCAN+rVV10 single point of a slab in our DFT code, 7 runs (30 to 66 atoms): 28 to 331 s each on 16 vCPUs (AMD EPYC, Intel Xeon)."]}